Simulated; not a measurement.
{"formula": "Y2ScZrSb2", "space_group": "Immm", "property": "a calculation that gave no result", "of": {"calculation": "magnetocrystalline anisotropy", "settings": {"functional": "r2SCAN", "self-consistent": false}}, "method": {"name": "magnetocrystalline anisotropy, for the crystal as relaxed in r²SCAN+rVV10", "program": "dft"}, "notes": ["The remaining notes are on the crystal's structure and ground state.", "r²SCAN+rVV10 can give a metal moments that are too large, or that the real one lacks, and can choose the wrong order."], "structure": {"cell": {"a": 4.296, "b": 4.339, "c": 16.403}, "sites": [["Y", "4i", 0, 0, 0.324], ["Sc", "2b", 0, 0.5, 0.5], ["Zr", "2d", 0.5, 0, 0.5], ["Sb", "4i", 0, 0, 0.1324]], "relaxed_in": "r²SCAN+rVV10", "starting_structure": "a calculated one from the Open Quantum Materials Database"}, "ground_state": {"method": "r²SCAN+rVV10", "program": "dft", "energy_above_hull_meV_per_atom": 27, "magnetic_order": "antiferromagnetic"}, "notes_on_the_results": {"notes": ["The anisotropy is not settled, since the spins' response to spin–orbit coupling could not be solved."]}, "run_times": {"this_calculation": ["r²SCAN single point with force-theorem magnetic anisotropy, stopped by an error, 2 runs (12 atoms, 135 k-points, spin-polarised): 2.3 to 2.8 min each on 16 vCPUs (AMD EPYC)."]}}